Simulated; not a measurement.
{"material": "amorphous SiO₂/largely crystalline HfO₂ with an oxide layer of 50% Be and 50% In", "family": "dipole layers between amorphous silica and largely crystalline hafnia", "design": {"dopant": "Be", "codopant": "In", "share": 50}, "added_cations_1e14_per_cm2": {"Be": 3.63, "In": 3.63}, "method": "Learned potentials made this structure. NEP89 quenched the two films, and PET-MAD relaxed them, and then, with every mass set to 25 u, melted the middle of the stack at 5000 K, held it at 3200 K for 4.5 ps, cooled it to 1400 K in 9 ps and then to 100 K, and relaxed it. r²SCAN at 500 eV (PAW, Γ point, dipole correction) then relaxed it for up to 12 steps, towards 0.12 eV/Å. Atoms tagged 0 stayed where the potentials put them, and those tagged 2 moved as one body. The undoped stacks' and crystalline oxides' values were calculated beforehand in the DFT code, with the same PAW files. A threshold shift is the vacuum step of a blank, which is the same stack with a layer of HfO₂, less this stack's.", "check_against_measurements": "This method missed its check: for six elements, differences between mean shifts were 0.32 V off, where 0.25 was allowed and predicting no change gives 0.44. That supports a large change's direction, and not its size. The other quantities are unchecked. No measured shift was compared for Be. No measured shift was compared for In.", "limits": "There is no silicon channel, gate metal or fixed charge, and the layer was put at the interface by hand. The potentials have no explicit long-range electrostatics. PET-MAD's energies favour large dipoles more than r²SCAN's do, so it probably exaggerates differences between layers. The slab's free faces can set its gap. The melt's height is fixed by an assumed volume for each oxide, which the added thickness mostly repeats.", "note": "This is one small glass. Its step scatters from glass to glass by 0.6 to 1.2 V, depending on the layer, so only the mean of many is a prediction. A state's shares are as the DFT code divides it among the atoms, and another division would give other shares.", "zero_of_the_shifts": "The blank only adds HfO₂ to HfO₂, which should shift nothing, yet its vacuum step lies 0.26 ± 0.05 V from that of the stack with no layer, for an unknown cause. So the zero of these shifts is unsure by about that much, and those from the blank were mostly more negative than the measured ones. This layer's mean shift is negative from the blank and positive from the stack with no layer, so the calculation doesn't show which way it moves a threshold.", "threshold_shift_of_all_cells_V": {"mean": -0.078, "standard_error": 0.077, "cells": 125, "mean_from_the_stack_with_no_layer": 0.182}, "r2SCAN": {"vacuum_step_hafnia_less_silica_eV": -0.852, "slab_gap_eV": 2.954, "highest_filled_state_shares": {"Si": 0.0, "O": 0.96, "Hf": 0.04, "Be": 0.0, "In": 0.0}, "lowest_empty_state_shares": {"Si": 0.04, "O": 0.54, "Hf": 0.06, "Be": 0.01, "In": 0.34}, "threshold_shift_V": -0.521, "largest_force_left_eV_per_angstrom": 0.118, "dopants": {"Be": {"effective_coordination_number": 3.04, "oxygen_bond_angstrom": 1.566, "share_of_its_oxygens_on_Si": 0.38, "share_of_its_oxygens_on_Hf": 0.77}, "In": {"effective_coordination_number": 4.67, "oxygen_bond_angstrom": 2.122, "share_of_its_oxygens_on_Si": 0.35, "share_of_its_oxygens_on_Hf": 0.76}}, "Si_O_Si_bridges": 41, "oxygens_on_one_Si": 14, "O_O_bonds": 0}, "structure_from_the_learned_potentials": {"cell_angstrom": [10.5, 10.5, 28.0], "elements": "Si Si Si O Si O Si O O O O Si Si Si Si O O Si O Si Si O O Si O Si O O Si O O Si O Si O Si Si O Si Si Si O O O O O O O O Si O O O O Si O O O O O O O O O O O O O O O O O O Hf Hf O O O O O O O O O Hf O O O O O O O O Hf O O O Hf O Hf O O Hf O Hf Hf Hf O O O Hf O O Hf Hf O O Hf O O Hf Hf O O O Hf Hf O O Hf Hf O Hf O O O O Hf Hf O O Hf O O O Be In O In O O O O Be O O In O Be Be O In", "tags": "101111000111011101011101101001101000010001110000010101001001000001010111211112112111222122212111221211221122222222112222112121111211212112121221111111111111111111", "positions_angstrom": [[3.165, 7.041, 11.034], [4.583, 10.281, 6.048], [6.718, 5.31, 10.574], [1.741, 9.803, 11.688], [8.865, 9.117, 11.739], [5.458, 4.33, 10.649], [7.96, 3.932, 8.433], [3.571, 0.845, 5.29], [2.392, 4.998, 7.552], [1.6, 3.916, 12.116], [6.268, 6.61, 9.694], [8.651, 6.23, 12.907], [2.43, 1.911, 5.807], [2.264, 9.667, 10.176], [5.079, 2.761, 10.495], [2.911, 0.573, 9.676], [4.439, 0.126, 7.65], [2.602, 2.702, 12.553], [9.932, 1.533, 7.306], [0.164, 4.109, 12.864], [0.852, 0.049, 12.776], [5.946, 4.155, 13.587], [4.771, 2.489, 8.828], [4.482, 9.817, 15.955], [6.281, 1.882, 11.108], [3.667, 1.329, 8.452], [3.1, 6.145, 9.664], [2.744, 3.464, 5.378], [8.448, 7.494, 6.604], [1.98, 8.466, 18.663], [7.34, 9.235, 18.682], [3.612, 7.319, 6.335], [1.855, 7.049, 11.966], [7.721, 10.218, 5.866], [0.664, 5.128, 5.686], [2.115, 6.365, 8.383], [6.062, 6.389, 8.073], [9.486, 3.076, 12.54], [2.249, 4.91, 5.927], [8.604, 1.15, 8.16], [9.87, 1.815, 5.702], [3.741, 2.508, 11.424], [0.992, 9.232, 9.222], [9.346, 8.363, 10.394], [9.361, 3.34, 5.365], [0.924, 1.578, 5.237], [7.606, 2.42, 7.975], [9.434, 7.773, 7.882], [8.337, 8.736, 5.564], [10.374, 8.038, 9.156], [4.711, 6.505, 7.213], [3.305, 2.994, 14.022], [7.852, 10.403, 7.479], [9.803, 10.4, 12.176], [9.651, 4.77, 6.108], [9.295, 4.494, 7.681], [0.688, 6.629, 9.132], [6.132, 10.405, 5.521], [3.072, 6.178, 5.278], [10.135, 5.655, 12.401], [4.128, 8.732, 5.748], [7.008, 7.414, 7.298], [8.808, 6.131, 5.774], [6.715, 4.896, 8.063], [2.352, 7.602, 7.344], [3.394, 8.527, 10.333], [8.712, 0.802, 5.123], [4.404, 6.537, 11.931], [2.51, 1.845, 7.434], [8.977, 0.989, 9.706], [7.362, 5.869, 11.965], [7.988, 4.235, 10.065], [8.615, 1.703, 22.804], [5.63, 5.413, 17.451], [9.061, 10.401, 18.625], [0.573, 4.316, 14.443], [8.436, 5.498, 14.339], [8.584, 3.453, 20.849], [5.846, 9.255, 16.706], [9.709, 3.959, 16.913], [0.93, 8.689, 22.877], [4.546, 9.12, 19.222], [9.403, 7.336, 16.665], [5.161, 0.331, 14.774], [4.739, 5.191, 21.334], [8.618, 8.695, 22.813], [8.582, 10.442, 20.857], [9.862, 8.694, 19.292], [5.859, 3.444, 21.037], [3.369, 1.695, 22.816], [8.587, 6.953, 20.848], [6.917, 4.104, 18.218], [0.614, 6.947, 21.048], [3.391, 3.187, 18.624], [2.023, 1.668, 19.077], [3.92, 0.248, 17.19], [3.37, 8.686, 22.804], [7.328, 6.944, 22.43], [9.727, 1.865, 19.003], [9.995, 5.199, 21.335], [9.916, 5.204, 19.209], [0.774, 9.936, 14.242], [7.323, 3.448, 22.43], [3.335, 6.924, 20.856], [10.263, 5.747, 15.815], [2.737, 10.245, 18.897], [9.995, 8.694, 21.347], [3.329, 10.448, 20.859], [3.33, 3.435, 20.85], [3.368, 5.182, 22.81], [9.995, 1.696, 21.342], [0.928, 1.697, 22.872], [0.925, 5.197, 22.868], [7.326, 10.446, 22.438], [9.992, 8.975, 15.432], [1.866, 3.133, 17.137], [0.607, 3.446, 21.051], [2.079, 10.442, 22.447], [6.179, 8.692, 22.861], [0.608, 10.444, 21.064], [0.423, 3.515, 18.557], [5.776, 0.052, 18.5], [6.174, 5.195, 22.859], [4.405, 3.621, 16.724], [8.615, 5.203, 22.801], [6.652, 9.568, 13.812], [8.026, 2.909, 17.306], [10.091, 10.171, 16.975], [4.756, 1.664, 19.216], [2.078, 6.938, 22.441], [5.125, 6.031, 13.693], [1.983, 4.695, 19.131], [4.738, 1.696, 21.34], [1.463, 5.937, 16.832], [6.176, 1.701, 22.863], [8.24, 9.642, 14.859], [7.418, 1.081, 17.822], [4.746, 8.69, 21.337], [2.66, 6.559, 18.695], [5.854, 10.445, 21.053], [3.982, 6.756, 17.212], [2.079, 3.442, 22.438], [5.86, 6.941, 21.039], [4.418, 5.115, 19.141], [8.865, 7.854, 12.841], [6.675, 8.304, 17.635], [8.294, 2.116, 11.227], [0.363, 7.17, 14.455], [2.498, 4.314, 15.579], [6.14, 5.575, 15.55], [6.914, 6.863, 17.95], [7.384, 9.75, 11.959], [3.433, 6.033, 14.745], [0.841, 6.84, 13.004], [5.999, 7.815, 13.921], [7.232, 3.057, 15.499], [5.212, 2.657, 14.922], [1.516, 1.524, 12.806], [7.094, 4.55, 14.739], [3.448, 7.21, 15.808], [3.512, 8.695, 15.431], [8.861, 6.932, 18.721]]}, "structure_after_r2SCAN": {"cell_angstrom": [10.5, 10.5, 28.0], "elements": "Si Si Si O Si O Si O O O O Si Si Si Si O O Si O Si Si O O Si O Si O O Si O O Si O Si O Si Si O Si Si Si O O O O O O O O Si O O O O Si O O O O O O O O O O O O O O O O O O Hf Hf O O O O O O O O O Hf O O O O O O O O Hf O O O Hf O Hf O O Hf O Hf Hf Hf O O O Hf O O Hf Hf O O Hf O O Hf Hf O O O Hf Hf O O Hf Hf O Hf O O O O Hf Hf O O Hf O O O Be In O In O O O O Be O O In O Be Be O In", "tags": "101111000111011101011101101001101000010001110000010101001001000001010111211112112111222122212111221211221122222222112222112121111211212112121221111111111111111111", "positions_angstrom": [[3.18, 7.073, 10.982], [4.583, 10.281, 6.048], [6.72, 5.322, 10.543], [1.741, 9.815, 11.668], [8.86, 9.194, 11.668], [5.452, 4.357, 10.601], [7.96, 3.932, 8.433], [3.571, 0.845, 5.29], [2.392, 4.998, 7.552], [1.545, 3.974, 11.966], [6.271, 6.632, 9.674], [8.642, 6.318, 12.821], [2.43, 1.911, 5.807], [2.252, 9.689, 10.151], [5.07, 2.792, 10.473], [2.902, 0.593, 9.672], [4.439, 0.126, 7.65], [2.555, 2.784, 12.447], [9.932, 1.533, 7.306], [0.127, 4.196, 12.737], [0.853, 0.115, 12.72], [5.923, 4.253, 13.467], [4.771, 2.489, 8.828], [4.379, 9.95, 15.756], [6.252, 1.911, 11.123], [3.667, 1.329, 8.452], [3.117, 6.15, 9.638], [2.744, 3.464, 5.378], [8.448, 7.494, 6.604], [1.883, 8.608, 18.468], [7.222, 9.363, 18.479], [3.612, 7.319, 6.335], [1.875, 7.075, 11.91], [7.721, 10.218, 5.866], [0.664, 5.128, 5.686], [2.115, 6.365, 8.383], [6.062, 6.389, 8.073], [9.456, 3.146, 12.472], [2.249, 4.91, 5.927], [8.604, 1.15, 8.16], [9.87, 1.815, 5.702], [3.711, 2.561, 11.352], [0.991, 9.26, 9.186], [9.361, 8.391, 10.364], [9.361, 3.34, 5.365], [0.924, 1.578, 5.237], [7.606, 2.42, 7.975], [9.434, 7.773, 7.882], [8.337, 8.736, 5.564], [10.387, 8.056, 9.137], [4.711, 6.505, 7.213], [3.253, 3.12, 13.899], [7.852, 10.403, 7.479], [9.809, 10.468, 12.108], [9.651, 4.77, 6.108], [9.295, 4.494, 7.681], [0.696, 6.644, 9.137], [6.132, 10.405, 5.521], [3.072, 6.178, 5.278], [10.101, 5.741, 12.266], [4.128, 8.732, 5.748], [7.008, 7.414, 7.298], [8.808, 6.131, 5.774], [6.715, 4.896, 8.063], [2.352, 7.602, 7.344], [3.386, 8.554, 10.275], [8.712, 0.802, 5.123], [4.446, 6.603, 11.837], [2.51, 1.845, 7.434], [8.979, 0.99, 9.698], [7.348, 5.943, 11.91], [7.988, 4.245, 10.058], [8.488, 1.825, 22.62], [5.548, 5.541, 17.3], [8.926, 10.526, 18.464], [0.561, 4.458, 14.296], [8.424, 5.566, 14.238], [8.457, 3.576, 20.666], [5.742, 9.387, 16.503], [9.646, 4.075, 16.743], [0.803, 8.811, 22.694], [4.432, 9.252, 19.036], [9.305, 7.443, 16.492], [5.078, 0.465, 14.588], [4.612, 5.314, 21.15], [8.491, 8.818, 22.63], [8.455, 10.565, 20.674], [9.731, 8.815, 19.11], [5.732, 3.567, 20.854], [3.242, 1.818, 22.632], [8.46, 7.076, 20.665], [6.873, 4.268, 18.058], [0.487, 7.07, 20.865], [3.299, 3.321, 18.456], [1.901, 1.815, 18.905], [3.811, 0.376, 16.989], [3.243, 8.809, 22.62], [7.201, 7.067, 22.246], [9.601, 2.0, 18.816], [9.867, 5.322, 21.152], [9.807, 5.32, 19.025], [0.75, 10.041, 14.193], [7.196, 3.571, 22.246], [3.208, 7.047, 20.672], [10.204, 5.854, 15.69], [2.622, 10.39, 18.709], [9.868, 8.817, 21.163], [3.202, 10.57, 20.676], [3.203, 3.558, 20.666], [3.241, 5.305, 22.626], [9.868, 1.819, 21.158], [0.801, 1.82, 22.689], [0.798, 5.319, 22.684], [7.199, 10.569, 22.254], [9.896, 9.087, 15.3], [1.797, 3.276, 16.968], [0.48, 3.569, 20.868], [1.952, 10.565, 22.264], [6.052, 8.815, 22.678], [0.481, 10.566, 20.88], [0.353, 3.63, 18.393], [5.649, 0.174, 18.305], [6.046, 5.318, 22.676], [4.353, 3.754, 16.567], [8.488, 5.326, 22.617], [6.583, 9.718, 13.656], [7.97, 3.03, 17.197], [9.974, 10.289, 16.826], [4.618, 1.773, 19.03], [1.951, 7.061, 22.257], [5.139, 6.145, 13.609], [1.888, 4.832, 18.968], [4.611, 1.819, 21.156], [1.415, 6.084, 16.681], [6.049, 1.824, 22.679], [8.172, 9.812, 14.694], [7.293, 1.226, 17.696], [4.619, 8.813, 21.154], [2.567, 6.691, 18.51], [5.727, 10.568, 20.87], [3.917, 6.908, 17.048], [1.952, 3.565, 22.255], [5.733, 7.063, 20.856], [4.321, 5.238, 18.966], [8.815, 7.947, 12.779], [6.565, 8.437, 17.434], [8.274, 2.047, 11.256], [0.31, 7.271, 14.326], [2.464, 4.453, 15.431], [6.147, 5.68, 15.423], [6.806, 7.008, 17.782], [7.394, 9.875, 11.824], [3.417, 6.157, 14.605], [0.829, 6.897, 12.918], [5.994, 7.952, 13.806], [7.182, 3.146, 15.382], [5.162, 2.758, 14.778], [1.504, 1.586, 12.707], [7.064, 4.621, 14.622], [3.379, 7.347, 15.644], [3.423, 8.819, 15.223], [8.744, 7.05, 18.546]]}, "run_times": ["melt and quench of 2 cells with the learned potential PET-MAD, 64 runs (162 atoms): 2,107 to 5,176 s each on 4 vCPUs (AMD EPYC, Intel Xeon).", "r²SCAN relaxation, 128 runs (162 atoms): 114 to 849 s each on 16 vCPUs (AMD EPYC, Intel Xeon).", "HSE06 single point, 4 runs (162 atoms): 663 to 802 s each on 16 vCPUs (Intel Xeon)."]}